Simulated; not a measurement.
{"formula": "KNa2ScCl6", "space_group": "R3", "property": "refractive index and optical absorption", "method": {"name": "r²SCAN+rVV10 by independent particles, moved to HSE06's gap, without excitons, local fields, phonons or spin–orbit coupling", "program": "dft", "known_error": "In our tests on 54 crystals with direct gaps over 1.2 eV, it missed the refractive index measured below the gap by 3% on average, while Abbe numbers were about a quarter too high, and absorption near the edge was often only half the measured."}, "notes": ["The onsets rest on HSE06's gap, which is too narrow in such halides, and leave out excitons, which lower a real edge and so take back part of that error. In our tests on five, that gap lay from 1.5 eV under the measured edge of absorption to 0.3 above it.", "Coordinates of k are in the reciprocal axes of the conventional cell.", "The remaining notes are on the crystal's structure and ground state.", "The gap of a halide in r²SCAN+rVV10 is typically 25 to 35% too narrow, by our tests."], "structure": {"cell": {"a": 6.928, "c": 18.818}, "sites": [["K", "3a", 0, 0, 0], ["Na", "3a", 0, 0, 0.1953], ["Na", "3a", 0, 0, 0.7115], ["Sc", "3a", 0, 0, 0.5171], ["Cl", "9b", 0.0344, 0.3581, 0.1118], ["Cl", "9b", 0.0724, 0.7052, 0.2669]], "relaxed_in": "r²SCAN+rVV10", "starting_structure": "a calculated one from the Alexandria database"}, "values": {"refractive_index_at_long_wavelengths": 1.65, "electronic_permittivity": 2.71, "refractive_index_at_589_nm": 1.67, "birefringence_at_long_wavelengths": 0.002, "birefringence_at_589_nm": 0.003, "abbe_number": 37, "onset_of_direct_absorption_at_1_per_μm_eV": 5.81, "onset_above_band_gap_eV": 0.01, "onset_of_direct_absorption_at_10_per_μm_eV": 5.83, "direct_absorption_at_589_nm_per_μm": 0, "efficiency_of_an_ideal_solar_cell_0.5_μm_thick_by_direct_absorption_percent": 0.0}, "ground_state": {"method": "r²SCAN+rVV10", "program": "dft", "energy_above_hull_meV_per_atom": 31, "magnetic_order": "none"}, "notes_on_the_results": {"notes": ["Every transition is moved up by 1.19 eV, which makes the least direct gap 5.81 eV, as in HSE06. That is also its band gap.", "The transition across r²SCAN+rVV10's least direct gap, at a point near k = (0.46, −0.16, 0.49), is weak: its Kane energy 2|p|²/m is 0.09 eV, as a mean over polarisations (0.05 across c and 0.16 along c). The first transition at that point whose mean Kane energy is 1 eV or more lies 2.71 eV higher. But absorption is strong just above that gap, so the transition across the least direct gap doesn't describe the edge.", "Up to 13 eV, the mean ε₂, smoothed by 0.1 eV, has 5 peaks, of which the lowest in energy and the most prominent are 3.1 at 6.3 eV, 2.8 at 7.6 eV, 2.5 at 8.5 eV and 3.0 at 10.6 eV."]}, "run_times": {"this_property": ["HSE06 single point with band energies (10 atoms, 25 k-points, bands at 7 k-points): 32 s on 16 vCPUs (Intel Xeon).", "r²SCAN+rVV10 single point with independent-particle optics (10 atoms, 4×4×4 k-mesh, 93 bands, k·p interpolation between the k-points): 52 s on 4 vCPUs (Intel Xeon).", "r²SCAN+rVV10 single point with independent-particle optics (10 atoms, 4×4×4 k-mesh, 1 k-point for the optics, 32 empty bands): 46 s on 4 vCPUs (Intel Xeon).", "Together these used 15 vCPU-minutes."]}}